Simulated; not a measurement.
{"formula": "CdSe", "space_group": "P6_3mc", "property": "an insulator's quasiparticle gap, with spin–orbit coupling", "method": {"name": "G₀W₀ with spin–orbit coupling, starting from the crystal as relaxed in r²SCAN+rVV10", "program": "dft", "run_in": "G₀W₀ with spin–orbit coupling", "as_run": ["G₀W₀ from r²SCAN, by the DFT code, on the structure that r²SCAN+rVV10 relaxed in the DFT code, with the screening's full dependence on frequency and without phonons. Each band edge is then moved as spin–orbit coupling moves it in r²SCAN."], "by_quantity": ["band gap, least direct gap: G₀W₀ from r²SCAN, plus r²SCAN's shift by spin–orbit coupling"], "in_general": "One step of many-body perturbation theory corrects the band edges, usually r²SCAN's. With elements beyond Ni, each then moves as spin–orbit coupling moves it in r²SCAN. Excitons and phonons are left out. On 23 heavy-atom crystals it missed measured gaps by 0.2 eV on average and 0.9 at worst, mostly too wide. Beyond those, CsF's was 0.8 too narrow. Copper's filled d levels make gaps about 1 eV too narrow, probably partly because our basis is incomplete. The DFT code calculates the quasiparticle levels, and r²SCAN's with and without the coupling. Our own scripts extrapolate the first in plane waves and k-points, interpolate them onto the crystal's denser bands, and add the coupling's effect.", "caveats": ["No parameter was fitted to measurement, but r²SCAN is G₀W₀'s usual start here because it came nearest to measured gaps in tests, which may have included this crystal."]}, "notes": ["G₀W₀ from r²SCAN, by the DFT code, on the structure that r²SCAN+rVV10 relaxed in the DFT code, with the screening's full dependence on frequency and without phonons. Each band edge is then moved as spin–orbit coupling moves it in r²SCAN."], "values": {"band_gap_by_G₀W₀_plus_r²SCAN's_shift_by_spin–orbit_coupling_in_eV": 1.7, "least_direct_gap_by_G₀W₀_plus_r²SCAN's_shift_by_spin–orbit_coupling_in_eV": 1.7, "excess_of_the_least_direct_gap_over_the_band_gap_by_G₀W₀_plus_r²SCAN's_shift_by_spin–orbit_coupling_in_eV": 0}, "structure": {"cell": {"a": 4.317, "c": 7.041}, "sites": [["Cd", "2b", "1/3", "2/3", 0], ["Se", "2b", "1/3", "2/3", 0.3759]], "relaxed_in": "r²SCAN+rVV10", "starting_structure": "a measured one from the Crystallography Open Database"}, "notes_on_the_results": {"notes": ["Band gap in G₀W₀, with spin–orbit coupling: 1.70 eV, direct, at Γ. Without the coupling the band gap is 1.82 eV. The steps and the error that follow are of that gap.", "In r²SCAN without rVV10, G₀W₀'s two edge states lie 1.14 eV apart. With bare exact exchange in place of r²SCAN's exchange and correlation they would lie 6.8 eV apart, so screening takes back 5.0 eV. The quasiparticles' weights Z are 0.77 at the top and 0.80 at the bottom.", "Convergence: 144 k-points, with the screening and the empty bands cut off at 100 eV, give an unconverged 1.64 eV. Extrapolating the mesh, from 100 and 144 points, changes that by +0.04 eV. Extrapolating the basis, by runs with harder PAW files and cutoffs of up to 400 eV on a coarser mesh, and by a remainder that is fitted to higher cutoffs in small cells, changes it by +0.13 eV. The numerical error is about ±0.06 eV, mostly from the basis."], "on_the_method": {"caveats": ["The numerical error is about ±0.06 eV, mostly from the basis."], "uncertainty_of_the_calculation": {"band gap": "0.06 eV"}}}, "run_times": {"this_calculation": ["G₀W₀@r²SCAN quasiparticle energies with their ground state, 4 runs (4 atoms): from 8 s (2×2×2 k-mesh, 294 bands, 100 eV screening cutoff) to 3.2 min (100 k-points, 294 bands, 100 eV screening cutoff) on 4 vCPUs (Intel Xeon), summing to 7.0 min.", "G₀W₀@r²SCAN quasiparticle energies with their ground state, 2 runs (4 atoms): 2.6 min (144 k-points, 294 bands, 100 eV screening cutoff) and 8.2 min (2×2×2 k-mesh, 2,101 bands, 400 eV screening cutoff) on 16 vCPUs (Intel Xeon).", "r²SCAN+rVV10 single point with band energies (4 atoms, 108 k-points, bands at 21 k-points): 8 s on 4 vCPUs (Intel Xeon).", "r²SCAN single point, 2 runs (4 atoms): 3 s (108 k-points) and 7 s (486 k-points) on 4 vCPUs (Intel Xeon).", "r²SCAN single point with band energies, 2 runs (4 atoms, 108 k-points): 3 s (bands at 3 k-points) and 8 s (bands at 64 k-points) on 4 vCPUs (Intel Xeon).", "r²SCAN+SOC single point with band energies (4 atoms, 108 k-points, with a search for the band edges over many further k-points): 31 s on 16 vCPUs (Intel Xeon).", "Together these used 3.5 vCPU-hours."]}}